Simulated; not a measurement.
{"formula": "VFe4Sn", "space_group": "F-43m", "property": "relaxed structure and formation energy", "method": {"name": "r²SCAN", "program": "dft", "known_error": "On magnetic metals in our tests, it missed measured formation enthalpies by 0.08 eV per atom and volumes by 2% on average. Its competing phases and elements may have used any of our builds. Put on one zero, their energies agreed within 0.13 meV per atom in nine of ten, but about one magnetic run in fifty ended in another state."}, "notes": ["A learned potential took the relaxation's first steps, and DFT finished it. No distortion of lower symmetry was looked for, except any that an order of spins or orbitals brings, so the crystal may be unstable against one.", "The values with spin–orbit coupling rest on a further run, with no atom moved and the spins started along c. All the others leave it out.", "The hull is built from a list of measured and predicted phases of these elements, in the same method. Most of those were relaxed by a learned potential and then loosely by DFT, which in a few left the potential's cell as it was.", "In our tests the cohesive energies of 22 transition metals missed by 0.4 eV per atom on average, and a compound carries its elements' errors in proportion.", "The states at the Fermi level are averaged over about 0.1 eV.", "The formation energy is relative to bcc V, ferromagnetic bcc Fe and grey Sn.", "Our list of phases has no other structure of this formula, so none was compared.", "r²SCAN puts the magnetic metals Cr, Fe and Co too low in energy beside many of their compounds, so one that has been made can seem unstable, most of all where that element is among its competing phases. In our tests, the formation energies of CoSb, Co₂P, Zr₂Co, HfCo₂, FeGe, FeSi and Cr₃Si lay about 0.1 to 0.2 eV per atom above measured ones, but those of Pt's alloys with Cr or Fe (CrPt₃, FePt, FePt₃ and Fe₃Pt) lay about as far below. r²SCAN puts grey tin, the reference for Sn, about 0.1 eV per atom too far below white tin, the metal (against the real difference in Mehl et al., arXiv:2010.07168). So a metal's formation energy can be about 0.1 eV too high for each Sn atom, as our fit to measured intermetallics also finds, with a wide scatter. That changes its energy above the hull only where elemental Sn is a competing phase.", "r²SCAN can give a metal moments that are too large, or that the real one lacks, and can choose the wrong order."], "values": {"formation_energy_eV_per_atom": 0.006, "energy_above_hull_meV_per_atom": 90, "cohesive_energy_eV_per_atom": 4.43, "band_gap_eV": 0.0, "states_at_fermi_level_per_eV_per_atom": 0.53, "unenhanced_sommerfeld_coefficient_mJ_per_K2_per_mol_of_atoms": 1.26, "density_g_per_cm3": 7.82, "volume_Å3_per_atom": 13.9, "magnetic_order": "ferrimagnetic", "kind_of_order_is_decided_in_this_method": true, "net_moment_μB_per_formula_unit": 8.63, "formation_energy_with_spin_orbit_eV_per_atom": 0.007, "band_gap_with_spin_orbit_eV": 0.0, "states_at_fermi_level_with_spin_orbit_per_eV_per_atom": 0.52, "dimensions_of_bonding": 3, "is_polar": false, "nearest_neighbours_Å": {"Fe–Fe": 2.45, "Fe–Sn": 2.88, "V–Fe": 2.88}, "neighbours": {"V": "12 Fe at 2.88 Å and 4 Sn at 3.00 Å", "Fe": "6 Fe at 2.45 Å, 3 Sn at 2.88 Å and 3 V at 2.88 Å [icosahedron]", "Sn": "12 Fe at 2.88 Å and 4 V at 3.00 Å"}, "lowest_mixture_of_other_formulas": [{"formula": "VFe3", "space_group": "Immm", "share_of_atoms": 0.5, "formation_energy_eV_per_atom": -0.115, "structure_is_from": "our own calculations"}, {"formula": "VFe7", "space_group": "I4/mmm", "share_of_atoms": 0.333, "formation_energy_eV_per_atom": -0.08, "structure_is_from": "our own calculations"}, {"formula": "Sn", "share_of_atoms": 0.167}], "energy_above_that_mixture_meV_per_atom": 90}, "structure": {"cell": {"a": 6.936}, "sites": [["V", "4a", 0, 0, 0], ["Fe", "16e", 0.6249, 0.6249, 0.6249], ["Sn", "4c", 0.25, 0.25, 0.25]], "relaxed_in": "r²SCAN", "before_relaxation": {"source": "a calculated one from the Alexandria database", "space_group": "F-43m", "cell": {"a": 6.811}, "sites": [["V", "4a", 0, 0, 0], ["Fe", "16e", 0.626, 0.626, 0.626], ["Sn", "4c", 0.25, 0.25, 0.25]]}}, "run_times": {"relaxation_and_ground_state": ["The learned potential PET-OMat, first guess at the structure, which DFT may not use (6 atoms): 9 s on 4 vCPUs (Intel Xeon).", "r²SCAN single point (6 atoms, 5×5×5 k-mesh, spin-polarised): 23 s on 4 vCPUs (Intel Xeon).", "r²SCAN relaxation (6 atoms, 8×8×8 k-mesh, spin-polarised, 5 steps): 25 s on 4 vCPUs (Intel Xeon).", "r²SCAN relaxation, 3 runs (12 atoms, spin-polarised): from 8 s (216 k-points, 2 steps) to 31 s (256 k-points, 6 steps) on 16 vCPUs, summing to 52 s.", "r²SCAN single point, 11 runs: from 8 s (6 atoms, 8×8×8 k-mesh, light settings) to 58 s (6 atoms, 8×8×8 k-mesh, spin-polarised, light settings) on 4 vCPUs, summing to 3.1 min.", "r²SCAN single point, 3 runs (12 atoms, spin-polarised): from 10 s (256 k-points, light settings) to 17 s (500 k-points) on 16 vCPUs, summing to 42 s.", "r²SCAN single point with band energies (6 atoms, 1,024 k-points, bands at 108 k-points, spin-polarised): 36 s on 4 vCPUs (Intel Xeon).", "r²SCAN single point with density of states (6 atoms, 6×6×6 k-mesh, 12×12×12 k-mesh for the density of states, spin-polarised): 24 s on 4 vCPUs (Intel Xeon).", "r²SCAN+SOC single point with density of states (6 atoms, 6×6×6 k-mesh, 12×12×12 k-mesh for the density of states): 40 s on 16 vCPUs (Intel Xeon).", "Together these used 56 vCPU-minutes."]}}